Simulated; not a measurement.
{"formula": "K2Ga2Sb2O7", "space_group": "P-3m1", "property": "elastic stiffness", "method": {"name": "r²SCAN, from the stresses under strains of about 1% with the atoms relaxed, at 0 K", "program": "dft", "known_error": "In our tests of r²SCAN on semiconductors and insulators without moments, the bulk modulus was typically 6% from the measured one (167 crystals), and the shear modulus 4%, mostly too high (57)."}, "notes": ["The constants are the independent ones, in Voigt's notation, with x along a and y in the plane of a and b.", "The first three moduli are a polycrystal's, as Hill's means of Reuss's and Voigt's bounds, and they give the sound speeds and the Debye temperature. The hydrostatic bulk modulus is a single crystal's, in the limit of zero pressure. The minimum conductivity is Cahill's estimate of what vibrations alone would carry in the same solid fully disordered, at high temperature, and isn't the crystal's.", "An elastically stable crystal can still have unstable vibrations.", "The values leave out spin–orbit coupling.", "The remaining notes are on the crystal's structure and ground state.", "The gap in r²SCAN is typically 20 to 30% too narrow, by our tests."], "caution": "Some of these results are doubtful; see the notes after them.", "values": {"bulk_modulus_GPa": 48.7, "shear_modulus_GPa": 22.0, "young_modulus_GPa": 57.3, "poisson_ratio": 0.3, "elastically_stable": true, "elastic_constants_GPa": {"C11": 136, "C12": 59.6, "C13": 16.0, "C33": 52.2, "C44": 9.7, "C14": -0.1}, "density_g_per_cm3": 4.04, "hydrostatic_bulk_modulus_GPa": 41.1, "bulk_modulus_bounds_GPa": [41.1, 56.3], "shear_modulus_bounds_GPa": [17.0, 26.9], "universal_anisotropy_index": 3.3, "bulk_over_shear_modulus": 2.22, "young_moduli_along_x_y_z_GPa": [108, 108, 49.6], "linear_compressibilities_along_x_y_z_per_TPa": [3.74, 3.74, 16.9], "longitudinal_sound_speed_km_per_s": 4.39, "transverse_sound_speed_km_per_s": 2.33, "mean_sound_speed_km_per_s": 2.61, "debye_temperature_K": 295, "minimum_lattice_thermal_conductivity_W_per_m_K": 0.73}, "structure": {"cell": {"a": 5.744, "c": 8.241}, "sites": [["K", "2d", "1/3", "2/3", 0.4097], ["Ga", "2c", 0, 0, 0.2169], ["Sb", "2d", "1/3", "2/3", 0.8365], ["O", "1a", 0, 0, 0], ["O", "6i", 0.1725, 0.8275, 0.7011]], "relaxed_in": "r²SCAN", "starting_structure": "a calculated one, made by putting other elements into a structure from the Materials Project or the Crystallography Open Database and relaxing it with the learned potential PET-OMat"}, "ground_state": {"method": "r²SCAN", "program": "dft", "energy_above_hull_meV_per_atom": 0, "magnetic_order": "none"}, "notes_on_the_results": {"notes": ["The crystal is so anisotropic that its polycrystal's moduli are only a rough guide."]}, "run_times": {"this_property": ["r²SCAN relaxation in a fixed cell for the elastic constants, 5 runs (13 atoms, 100 k-points): from 18 s (4 steps) to 48 s (5 steps) on 4 vCPUs, summing to 2.4 min."]}}